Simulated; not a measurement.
{"formula": "C5H6AgNO3", "space_group": "P2_1", "property": "effective masses", "method": {"name": "r²SCAN+rVV10 without spin–orbit coupling or phonons, as the bare bands' conductivity masses, averaged over each edge's carriers at 300 K", "program": "The DFT code and BoltzTraP2 26.3.1", "known_error": "We have no test on bands as narrow as its holes', whose masses depend strongly on the functional, and whose real carriers often hop as small polarons, while in our tests the electrons' masses of 12 semiconductors were 8% off HSE06's."}, "notes": ["A carrier's mass is the harmonic mean over directions.", "The distance to the next band is the least at one k-point, among the states within 0.1 eV of the edge.", "A density-of-states mass gives the effective density of states at 300 K, and can lie under the conductivity mass where a band isn't parabolic.", "Values are capped at 50 mₑ. A heavier mass is only rough, and the interpolation's noise can make it far too light.", "Coordinates of k are in the reciprocal axes of the conventional cell.", "The remaining notes are on the crystal's structure and ground state.", "r²SCAN+rVV10 puts Cu's and Ag's filled d levels too high, so such a compound's gap is typically 0.6 to 1.1 eV too narrow, and can close."], "caution": "Some of these results are doubtful; see the notes after them.", "values": {"electron_mass_mₑ": 2.9, "electron_masses_by_direction_mₑ": {"at 15° from the normal to the bc plane": 2.5, "along b": 2.8, "at 15° from c": 3.7}, "electron_density_of_states_mass_mₑ": 2.7, "effective_density_of_conduction_states_at_300_K_per_cm3": 1.1e+20, "conduction_bottom_at": "Γ", "distance_to_the_next_conduction_band_eV": 0.0, "hole_mass_mₑ": 13, "hole_masses_by_direction_mₑ": {"along b": 7.0, "at 2° from [101]": 11, "at 29° from a": "over 50"}, "hole_density_of_states_mass_mₑ": 11, "effective_density_of_valence_states_at_300_K_per_cm3": 9.3e+20, "valence_top_at": "zone-boundary point k = (0, 0, 0.5)", "distance_to_the_next_valence_band_eV": 0.0}, "structure": {"cell": {"a": 4.916, "b": 13.212, "c": 9.231, "beta": 91.14}, "sites": [["Ag", "2a", 0.0197, 0, 0.2764], ["Ag", "2a", 0.4346, 0.5492, 0.895], ["C", "2a", 0.0064, 0.21, 0.1273], ["C", "2a", 0.0596, 0.9734, 0.8824], ["C", "2a", 0.1389, 0.3125, 0.1004], ["C", "2a", 0.1603, 0.4725, 0.2336], ["C", "2a", 0.257, 0.3624, 0.2399], ["C", "2a", 0.3211, 0.7613, 0.4638], ["C", "2a", 0.4067, 0.1095, 0.5377], ["C", "2a", 0.375, 0.6629, 0.5458], ["C", "2a", 0.4406, 0.7422, 0.3116], ["C", "2a", 0.4205, 0.3383, 0.7399], ["O", "2a", 0.1446, 0.1513, 0.2073], ["O", "2a", 0.1829, 0.355, 0.696], ["O", "2a", 0.2186, 0.045, 0.908], ["O", "2a", 0.2219, 0.6932, 0.9311], ["O", "2a", 0.2857, 0.0309, 0.5021], ["O", "2a", 0.4358, 0.8966, 0.1805], ["N", "2a", 0.0547, 0.8862, 0.9549], ["N", "2a", 0.3713, 0.1594, 0.6631], ["H", "2a", 0.0791, 0.5001, 0.3355], ["H", "2a", 0.1859, 0.8713, 0.0395], ["H", "2a", 0.1072, 0.7811, 0.4536], ["H", "2a", 0.3208, 0.5243, 0.1997], ["H", "2a", 0.3008, 0.299, 0.0225], ["H", "2a", 0.1961, 0.613, 0.5438], ["H", "2a", 0.2728, 0.126, 0.7473], ["H", "2a", 0.1769, 0.3241, 0.3348], ["H", "2a", 0.2814, 0.7213, 0.2323], ["H", "2a", 0.429, 0.8244, 0.515], ["H", "2a", 0.4777, 0.3554, 0.2448], ["H", "2a", 0.4391, 0.673, 0.6587]], "relaxed_in": "r²SCAN+rVV10", "starting_structure": "a measured one from the Crystallography Open Database"}, "ground_state": {"method": "r²SCAN+rVV10", "program": "dft", "energy_above_hull_meV_per_atom": 190, "magnetic_order": "none"}, "notes_on_the_results": {"notes": ["Holes, whose edge lies at the zone-boundary point k = (0, 0, 0.5): 7.05 mₑ along b, 11.4 at 2° from [101] and 170 at 29° from a, with a harmonic mean of 12.7. Their density-of-states mass, with all bands and valleys, is 11.2 mₑ. At the edge's own wavevector, the next band lies 0.13 eV lower. Among the states within 0.1 eV of the edge, that vertical distance falls to zero.", "A check of the slopes at some points suggests that the interpolation makes the holes about 10% too heavy.", "The remaining notes are on the crystal's structure and ground state.", "Its volume ends 7% smaller than in the measured structure from which it began."]}, "run_times": {"this_property": ["r²SCAN+rVV10 single point with band energies, 7 runs (64 atoms, 16 k-points): from 13 s (bands at 1 k-point) to 3.7 min (bands at 320 k-points) on 16 vCPUs (AMD EPYC), summing to 11 min.", "BoltzTraP2, band interpolation and Boltzmann transport (64 atoms, 4 bands, 356 irreducible k-points): 12 s on 4 vCPUs (AMD EPYC).", "Together these used 2.9 vCPU-hours."]}}